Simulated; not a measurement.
{"formula": "C8H6N4OS", "space_group": "P-1", "property": "electric field gradients and quadrupole couplings", "method": {"name": "r²SCAN+rVV10", "program": "dft", "known_error": "In our tests on 74 crystals, 83 quadrupole couplings of various elements lay typically 10% from the measured ones, and within 25% four times in five, though small ones can be far off."}, "notes": ["The gradients are for atoms at rest. Vzz is the tensor's principal value of largest size. A coupling is the size of eQVzz/h, for the isotope's tabulated quadrupole moment Q (Stone, IAEA, INDC(NDS)-0833, 2021). A site's number counts its element's sites in the structure's order.", "Our tests had no ²H, and no ¹⁴N in a molecule. Where water or a CH₃, NH₃ or NH₄ group turns, a measured coupling is an average, and can be far smaller.", "The remaining notes are on the crystal's structure and ground state.", "In a crystal of molecules, the gap in r²SCAN+rVV10 was typically 35 to 45% narrower than by G₀W₀ in our tests."], "caution": "Some of these results are doubtful; see the notes after them.", "structure": {"cell": {"a": 5.837, "b": 7.216, "c": 10.643, "alpha": 79.56, "beta": 87.18, "gamma": 73.17}, "sites": [["C", "2i", 0.0556, 0.0412, 0.3377], ["C", "2i", 0.1003, 0.0749, 0.65], ["C", "2i", 0.1612, 0.266, 0.9946], ["C", "2i", 0.258, 0.6932, 0.6526], ["C", "2i", 0.3639, 0.3529, 0.8189], ["C", "2i", 0.3685, 0.2222, 0.0667], ["C", "2i", 0.4263, 0.6924, 0.1107], ["C", "2i", 0.4164, 0.807, 0.6362], ["H", "2i", -0.0048, 0.2469, 0.0381], ["H", "2i", 0.0312, 0.2315, 0.649], ["H", "2i", 0.2475, 0.9753, 0.3325], ["H", "2i", 0.2611, 0.6746, 0.1558], ["H", "2i", 0.3677, 0.1694, 0.1685], ["H", "2i", 0.3933, 0.2579, 0.3769], ["O", "2i", 0.3687, 0.6036, 0.3829], ["N", "2i", 0.0241, 0.7651, 0.6653], ["N", "2i", 0.1586, 0.3325, 0.869], ["N", "2i", 0.3358, 0.9996, 0.6377], ["N", "2i", 0.4253, 0.7573, 0.9849], ["S", "2i", 0.3713, 0.4329, 0.647]], "relaxed_in": "r²SCAN+rVV10", "starting_structure": "a measured one from the Crystallography Open Database"}, "values": {"sites": {"C1": {"Vzz_1e21_V_per_m2": 3.13, "asymmetry": 0.74}, "C2": {"Vzz_1e21_V_per_m2": 3.49, "asymmetry": 0.64}, "C3": {"Vzz_1e21_V_per_m2": 3.21, "asymmetry": 0.71}, "C4": {"Vzz_1e21_V_per_m2": 1.78, "asymmetry": 0.97}, "C5": {"Vzz_1e21_V_per_m2": 1.89, "asymmetry": 0.84}, "C6": {"Vzz_1e21_V_per_m2": 3.18, "asymmetry": 0.59}, "C7": {"Vzz_1e21_V_per_m2": 3.14, "asymmetry": 0.75}, "C8": {"Vzz_1e21_V_per_m2": 3.12, "asymmetry": 0.74}, "H1": {"Vzz_1e21_V_per_m2": 2.66, "asymmetry": 0.08, "isotope": "2H", "quadrupole_coupling_size_MHz": 0.184, "highest_NQR_line_MHz": 0.141}, "H2": {"Vzz_1e21_V_per_m2": 2.76, "asymmetry": 0.06, "isotope": "2H", "quadrupole_coupling_size_MHz": 0.191, "highest_NQR_line_MHz": 0.146}, "H3": {"Vzz_1e21_V_per_m2": 2.71, "asymmetry": 0.06, "isotope": "2H", "quadrupole_coupling_size_MHz": 0.187, "highest_NQR_line_MHz": 0.143}, "H4": {"Vzz_1e21_V_per_m2": 2.66, "asymmetry": 0.06, "isotope": "2H", "quadrupole_coupling_size_MHz": 0.184, "highest_NQR_line_MHz": 0.14}, "H5": {"Vzz_1e21_V_per_m2": 2.85, "asymmetry": 0.07, "isotope": "2H", "quadrupole_coupling_size_MHz": 0.197, "highest_NQR_line_MHz": 0.151}, "H6": {"Vzz_1e21_V_per_m2": 2.67, "asymmetry": 0.06, "isotope": "2H", "quadrupole_coupling_size_MHz": 0.184, "highest_NQR_line_MHz": 0.141}, "O": {"Vzz_1e21_V_per_m2": 16.4, "asymmetry": 0.21, "isotope": "17O", "quadrupole_coupling_size_MHz": 10.1, "highest_NQR_line_MHz": 3.02}, "N1": {"Vzz_1e21_V_per_m2": -10.3, "asymmetry": 0.41, "Vzz_axis": "at 58° to its shortest bond (to C)", "isotope": "14N", "quadrupole_coupling_size_MHz": 5.1, "highest_NQR_line_MHz": 4.34}, "N2": {"Vzz_1e21_V_per_m2": -10.4, "asymmetry": 0.41, "Vzz_axis": "at 58° to its shortest bond (to C)", "isotope": "14N", "quadrupole_coupling_size_MHz": 5.15, "highest_NQR_line_MHz": 4.4}, "N3": {"Vzz_1e21_V_per_m2": -10.2, "asymmetry": 0.48, "Vzz_axis": "at 57° to its shortest bond (to C)", "isotope": "14N", "quadrupole_coupling_size_MHz": 5.04, "highest_NQR_line_MHz": 4.38}, "N4": {"Vzz_1e21_V_per_m2": -10.4, "asymmetry": 0.49, "Vzz_axis": "at 57° to its shortest bond (to C)", "isotope": "14N", "quadrupole_coupling_size_MHz": 5.14, "highest_NQR_line_MHz": 4.48}, "S": {"Vzz_1e21_V_per_m2": -18.1, "asymmetry": 0.23, "isotope": "33S", "quadrupole_coupling_size_MHz": 30.4, "highest_NQR_line_MHz": 15.3}}}, "ground_state": {"method": "r²SCAN+rVV10", "program": "dft", "energy_above_hull_meV_per_atom": 350, "magnetic_order": "none"}, "notes_on_the_results": {"notes": ["By Löwdin's projections, N1's p orbital along the axis of Vzz holds 1.62 electrons, and the two across it 1.12 each on average; N2's p orbital along the axis of Vzz holds 1.62 electrons, and the two across it 1.12 each on average; N4's p orbital along the axis of Vzz holds 1.62 electrons, and the two across it 1.11 each on average. These counts move charge from anions to cations, so they compare only between sites with like neighbours, and to about 0.03 electron. In our tests such counts followed large changes of a gradient, but not always those of about 10%.", "Where the asymmetry is near 1, Vzz's sign and axis say little.", "The remaining notes are on the crystal's structure and ground state.", "Its volume ends 6% smaller than in the measured structure from which it began. The calculation leaves out thermal and zero-point expansion."]}, "run_times": {"this_property": ["r²SCAN+rVV10 single point with electric field gradients (40 atoms, 105 k-points): 16 s on 16 vCPUs (AMD EPYC).", "r²SCAN+rVV10 single point (40 atoms, 105 k-points): 29 s on 16 vCPUs (AMD EPYC).", "Together these used 12 vCPU-minutes."]}}